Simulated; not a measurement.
{"formula": "Rb2NpPu2S6", "space_group": "C2/m", "property": "orbital make-up of the electronic states", "method": {"name": "r²SCAN+rVV10, with Löwdin's projections of the states", "program": "our DFT code", "known_error": "In our tests on 61 crystals, our DFT code and VASP agreed within 0.05 eV on a centre and 1 point on a share nine times in ten, but another choice of orbitals often changes a share by 10 to 60% of itself, and typically moves a centre by 0.1 eV, or by 0.3 for an early metal's d and 0.7 for a metal's p."}, "notes": ["Our DFT code projects the states on free atoms' orbitals, made orthogonal by Löwdin's method, and our own script averages over energy, so counts and shares are approximate.", "A shell's centre is the mean energy of the middle 80% of its filled states, over all its element's atoms, and its marks are the means around their 10% and 90% points. Its count includes its share of the bonds, so a formally empty shell has one too.", "Energies are from the valence-band top, and states are counted down to −12 eV, or −17 for Rb 4p, Np 6d, Pu 6d and S 3p. A shell may have gaps between its marks, so its centre is a mean and needn't be a level. Weight in a distant band can pull a mark far out, and the centre too.", "In reality the 5f states of Np and Pu are much changed by spin–orbit coupling and by correlation, which are left out, so their figures are only a rough guide.", "The shares of the highest filled and the lowest empty state are means over any states that are degenerate with them. Those within 0.3 eV can differ, since a flatter band nearby can outweigh that state.", "The rest of the states lies in shells that aren't named, such as most elements' outer s, or in no orbital, as between the atoms. Most metals' empty p shells aren't projected on, so their neighbours' counts and shares take in part of that weight.", "The d shells of Np and Pu are wide enough to take in part of the neighbours' states, so their weight in the filled states can be too high.", "These states are calculated without spin–orbit coupling, which would split Rb 4p.", "The remaining notes are on the crystal's structure and ground state.", "A partly filled 5f shell has several states in r²SCAN, and a calculation can end in one that is up to 0.1 eV per atom above the lowest, with another gap and another ranking of the magnetic orders.", "The ground state's moments on neptunium and plutonium are the spins alone, without the orbital moments that spin–orbit coupling brings. The real moments on neptunium and plutonium, and their order, may be quite different, or they may vanish.", "r²SCAN puts the filled 5f levels of neptunium and plutonium too high and the empty ones too low, so the real gap may be much wider than r²SCAN's.", "r²SCAN+rVV10 can choose the wrong magnetic order, or give one to a crystal that really has none."], "values": {"filled_shells": {"Rb 4p": {"electrons_per_atom": 6.0, "centre_eV": -11.26, "lower_mark_eV": -11.8, "upper_mark_eV": -11.1}, "Np 6d": {"electrons_per_atom": 2.2, "centre_eV": null, "lower_mark_eV": null, "upper_mark_eV": -2.3}, "Np 5f": {"electrons_per_atom": 3.9, "centre_eV": -1.23, "lower_mark_eV": -2.5, "upper_mark_eV": -0.6}, "Pu 6d": {"electrons_per_atom": 2.0, "centre_eV": null, "lower_mark_eV": null, "upper_mark_eV": -2.2}, "Pu 5f": {"electrons_per_atom": 5.3, "centre_eV": -0.61, "lower_mark_eV": -2.1, "upper_mark_eV": 0.0}, "S 3p": {"electrons_per_atom": 4.6, "centre_eV": -2.67, "lower_mark_eV": -3.8, "upper_mark_eV": -1.8}}, "shares_within_0.3_eV_of_the_valence_band_top_percent": {"Pu 5f": 88, "S 3p": 5, "Np 5f": 4, "Pu 6d": 1, "Np 6d": 1, "the rest": 1}, "shares_within_0.3_eV_of_the_conduction_band_bottom_percent": {"Np 5f": 50, "Pu 5f": 37, "S 3p": 5, "Pu 6d": 5, "Np 6d": 1, "the rest": 2}, "shares_of_the_highest_filled_state_percent": {"Pu 5f": 94, "Np 5f": 2, "S 3p": 2, "the rest": 1}, "shares_of_the_lowest_empty_state_percent": {"Np 5f": 51, "Pu 5f": 43, "Pu 6d": 5, "S 3p": 1, "the rest": 1}}, "structure": {"cell": {"a": 7.067, "b": 12.298, "c": 8.045, "beta": 107.27}, "sites": [["Rb", "4g", 0, 0.1691, 0], ["Np", "2c", 0, 0, 0.5], ["Pu", "4h", 0, 0.3344, 0.5], ["S", "4i", 0.2601, 0, 0.3105], ["S", "8j", 0.2248, 0.1634, 0.6878]], "relaxed_in": "r²SCAN+rVV10", "starting_structure": "a calculated one from the Alexandria database"}, "ground_state": {"method": "r²SCAN+rVV10", "program": "our DFT code", "energy_above_hull_meV_per_atom": 6, "magnetic_order": "antiferromagnetic"}, "notes_on_the_results": {"notes": ["Part of Np 6d lies far down, among the s bands, which pull its lower mark down to −12.5 eV, and can pull its centre too, which comes out at −4.53 eV, so neither is given as a value.", "Part of Pu 6d lies far down, among the s bands, which pull its lower mark down to −12.5 eV, and can pull its centre too, which comes out at −4.78 eV, so neither is given as a value.", "The highest energy at which Rb 4p holds most of the states is −10.93 eV, and the next band begins 6.50 eV above that."]}, "run_times": {"this_property": ["Our DFT code, r²SCAN+rVV10 single point with density of states (22 atoms, 75 k-points, 324-point k-mesh for the density of states, spin-polarised): 5.9 min on 16 vCPUs (AMD EPYC)."]}}